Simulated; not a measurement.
{"formula": "CaCl2·H2O", "space_group": "Pnma", "property": "band gap", "method": {"name": "HSE06, without phonons or spin–orbit coupling, but for the values that name the coupling", "program": "dft"}, "structure": {"cell": {"a": 10.719, "b": 3.79, "c": 8.812}, "sites": [["Ca", "4c", 0.1754, 0.25, 0.1082], ["O", "4c", 0.1756, 0.25, 0.6048], ["H", "4c", 0.1117, 0.25, 0.6836], ["H", "4c", 0.1291, 0.25, 0.5101], ["Cl", "4c", 0.3869, 0.25, 0.8304], ["Cl", "4c", 0.3986, 0.25, 0.3913]], "relaxed_in": "r²SCAN+rVV10", "starting_structure": "a guess, made by putting other elements into another crystal's structure, and relaxing or resizing it with learned potentials"}, "values": {"band_gap_eV": 6.75, "gap_type": "direct", "valence_top_at": "Γ", "conduction_bottom_at": "Γ", "least_direct_gap_eV": 6.75, "band_gap_with_spin_orbit_eV": 6.74}, "ground_state": {"method": "r²SCAN+rVV10", "program": "dft", "energy_above_hull_meV_per_atom": 0, "band_gap_eV": 5.78, "magnetic_order": "none"}, "notes_on_the_results": {"notes": ["The gap with spin–orbit coupling is HSE06's, less the 0.01 eV that the coupling takes from the gap in r²SCAN on this structure."], "on_the_method": {"known_error": "In our tests on 19 crystals other than halides to which it gave over 6 eV, HSE06 missed the measured gap, mostly an edge of absorption, by 0.65 eV on average, and was usually too narrow."}}, "run_times": {"this_property": ["HSE06 single point with band energies (24 atoms, 20 k-points, bands at 4 k-points): 13 s on 16 vCPUs (Intel Xeon).", "r²SCAN single point (24 atoms, 36 k-points): 7 s on 4 vCPUs (Intel Xeon).", "r²SCAN single point (24 atoms, 120 k-points): 11 s on 16 vCPUs (Intel Xeon).", "r²SCAN single point with band energies (24 atoms, 36 k-points, bands at 66 k-points): 9 s on 16 vCPUs (AMD EPYC).", "r²SCAN single point with band energies (24 atoms, 36 k-points, bands at 4 k-points): 9 s on 4 vCPUs (Intel Xeon).", "r²SCAN+SOC single point with band energies (24 atoms, 36 k-points, with a search for the band edges over many further k-points): 20 s on 16 vCPUs (Intel Xeon).", "Together these used 15 vCPU-minutes.", "Of these, the runs added for a study of the band edges with spin–orbit coupling (methods run: r²SCAN, r²SCAN+SOC) used 12 vCPU-minutes.", "A calculation may also rest on runs that weren't added for it."]}}